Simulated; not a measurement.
{"material": "amorphous SiO₂/largely crystalline HfO₂ with an oxide layer of 75% Rb and 25% Ti", "family": "dipole layers between amorphous silica and largely crystalline hafnia", "design": {"dopant": "Ti", "codopant": "Rb", "share": 75}, "added_cations_1e14_per_cm2": {"Rb": 5.44, "Ti": 1.81}, "method": "Learned potentials made this structure. NEP89 quenched the two films, and PET-MAD relaxed them, and then, with every mass set to 25 u, melted the middle of the stack at 5000 K, held it at 3200 K for 4.5 ps, cooled it to 1400 K in 9 ps and then to 100 K, and relaxed it. r²SCAN at 500 eV (PAW, Γ point, dipole correction) then relaxed it for up to 12 steps, towards 0.12 eV/Å. Atoms tagged 0 stayed where the potentials put them, and those tagged 2 moved as one body. The undoped stacks' and crystalline oxides' values were calculated beforehand in the DFT code, with the same PAW files. A threshold shift is the vacuum step of a blank, which is the same stack with a layer of HfO₂, less this stack's.", "check_against_measurements": "This method missed its check: for six elements, differences between mean shifts were 0.32 V off, where 0.25 was allowed and predicting no change gives 0.44. That supports a large change's direction, and not its size. The other quantities are unchecked. No measured shift was compared for Rb. Measured with Ti alone, in other stacks: about +0.25 V for 1 nm of its oxide (Maeng et al., Applied Physics Letters 96, 082905, 2010).", "limits": "There is no silicon channel, gate metal or fixed charge, and the layer was put at the interface by hand. The potentials have no explicit long-range electrostatics. PET-MAD's energies favour large dipoles more than r²SCAN's do, so it probably exaggerates differences between layers. The slab's free faces can set its gap. The melt's height is fixed by an assumed volume for each oxide, which the added thickness mostly repeats.", "note": "This is one small glass. Its step scatters from glass to glass by 0.6 to 1.2 V, depending on the layer, so only the mean of many is a prediction. A state's shares are as the DFT code divides it among the atoms, and another division would give other shares.", "zero_of_the_shifts": "The blank only adds HfO₂ to HfO₂, which should shift nothing, yet its vacuum step lies 0.26 ± 0.05 V from that of the stack with no layer, for an unknown cause. So the zero of these shifts is unsure by about that much, and those from the blank were mostly more negative than the measured ones.", "threshold_shift_of_all_cells_V": {"mean": -1.564, "standard_error": 0.106, "cells": 126, "mean_from_the_stack_with_no_layer": -1.302}, "r2SCAN": {"vacuum_step_hafnia_less_silica_eV": 0.222, "slab_gap_eV": 3.337, "highest_filled_state_shares": {"O": 0.93, "Si": 0.0, "Hf": 0.06, "Rb": 0.0, "Ti": 0.0}, "lowest_empty_state_shares": {"O": 0.23, "Si": 0.01, "Hf": 0.04, "Rb": 0.04, "Ti": 0.68}, "threshold_shift_V": -1.172, "largest_force_left_eV_per_angstrom": 0.147, "dopants": {"Rb": {"effective_coordination_number": 5.34, "oxygen_bond_angstrom": 2.925, "share_of_its_oxygens_on_Si": 0.46, "share_of_its_oxygens_on_Hf": 0.54}, "Ti": {"effective_coordination_number": 4.66, "oxygen_bond_angstrom": 1.903, "share_of_its_oxygens_on_Si": 0.2, "share_of_its_oxygens_on_Hf": 0.7}}, "Si_O_Si_bridges": 46, "oxygens_on_one_Si": 4, "O_O_bonds": 0}, "structure_from_the_learned_potentials": {"cell_angstrom": [10.5, 10.5, 29.0], "elements": "O O O O Si O O Si O O O Si O O Si O O Si O O O O O O O O O O Si O Si O Si O O Si O Si O O O O Si O Si O O Si O O Si Si Si O O Si O O O O O Si Si O Si Si O Si Si Si O O O O O O O O O O Hf Hf Hf Hf Hf O Hf O O Hf Hf O O O O O O O O Hf O O O Hf Hf O Hf O O Hf Hf O Hf O O Hf O O O O O O Hf O O Hf Hf Hf O O Hf Hf Hf O Hf O O O O O O O O O O Rb O Rb Rb O O Rb Rb O O Rb Ti O Ti", "tags": "010000101011000010001100101101100111011101101010101010001111111000110110212121212221211122121222221122121221111222212111122112112111222211111221111111111111111", "positions_angstrom": [[1.927, 1.31, 7.596], [4.976, 9.122, 13.051], [3.949, 4.829, 5.825], [0.362, 1.265, 5.476], [1.901, 1.433, 5.964], [4.692, 8.739, 5.341], [5.853, 6.994, 11.834], [2.369, 4.428, 5.955], [0.598, 9.608, 12.103], [0.579, 6.617, 7.399], [0.142, 3.873, 11.737], [4.803, 7.523, 12.988], [9.398, 4.539, 7.176], [5.057, 4.369, 8.026], [8.849, 8.543, 6.021], [2.846, 0.21, 5.449], [0.69, 6.42, 11.926], [0.757, 1.27, 8.713], [10.086, 7.746, 5.3], [2.122, 8.178, 5.82], [8.238, 9.826, 12.388], [9.388, 1.474, 11.175], [7.41, 8.107, 5.388], [7.438, 3.297, 8.402], [5.275, 2.731, 9.995], [5.612, 6.641, 6.635], [5.059, 7.833, 9.452], [2.352, 5.412, 10.609], [5.364, 5.053, 6.595], [0.34, 0.574, 14.429], [4.27, 0.088, 13.242], [6.166, 9.104, 7.459], [8.04, 3.655, 6.924], [2.698, 10.253, 13.407], [10.444, 5.184, 9.497], [8.684, 8.517, 9.187], [9.86, 1.13, 7.908], [0.806, 9.167, 10.55], [4.452, 0.991, 11.875], [0.815, 2.522, 9.721], [2.357, 2.89, 5.402], [8.266, 10.014, 9.655], [6.158, 6.886, 10.223], [6.804, 4.389, 6.114], [1.195, 0.283, 13.13], [1.598, 4.3, 7.411], [1.308, 1.652, 12.225], [5.981, 8.136, 6.152], [2.12, 8.193, 10.49], [1.528, 5.65, 5.201], [5.407, 1.206, 10.58], [9.491, 1.085, 6.321], [6.074, 3.871, 9.156], [8.904, 10.156, 5.869], [3.611, 9.394, 7.647], [0.962, 7.053, 5.882], [4.87, 0.85, 14.517], [10.085, 8.258, 9.991], [7.637, 7.448, 9.86], [1.024, 10.453, 9.621], [6.28, 5.257, 10.025], [8.23, 0.269, 11.152], [2.23, 6.868, 11.393], [8.875, 8.168, 7.595], [4.966, 9.235, 8.538], [0.256, 5.11, 7.914], [3.286, 7.075, 12.555], [0.24, 2.305, 11.228], [3.306, 9.262, 6.048], [0.741, 5.114, 10.882], [5.105, 0.042, 9.485], [8.444, 2.309, 6.101], [2.673, 6.51, 23.737], [2.734, 0.104, 20.191], [2.669, 1.261, 23.74], [1.248, 8.262, 18.398], [6.171, 8.95, 23.796], [7.952, 2.848, 17.947], [4.418, 1.3, 21.786], [6.81, 5.306, 15.92], [9.672, 5.139, 22.266], [4.421, 2.554, 23.37], [0.922, 7.802, 23.368], [9.61, 4.021, 18.339], [7.92, 7.803, 23.367], [0.831, 0.315, 18.408], [0.809, 6.607, 19.547], [9.441, 0.12, 20.163], [7.92, 1.303, 21.785], [0.921, 2.552, 23.369], [1.214, 1.768, 19.776], [2.672, 8.951, 23.799], [6.068, 8.324, 16.557], [0.923, 4.024, 21.98], [0.917, 1.302, 21.784], [2.671, 3.702, 23.797], [9.67, 6.507, 23.738], [7.918, 6.553, 21.783], [5.103, 2.995, 16.742], [2.703, 9.724, 18.32], [6.169, 6.509, 23.738], [9.671, 3.698, 23.791], [0.431, 5.52, 17.884], [2.673, 10.389, 22.271], [9.656, 9.44, 18.528], [6.171, 1.26, 23.74], [6.171, 5.139, 22.267], [8.019, 5.344, 18.195], [9.695, 5.304, 20.139], [8.01, 6.749, 19.646], [4.344, 1.579, 19.68], [7.921, 9.276, 21.98], [6.171, 10.389, 22.27], [9.672, 8.947, 23.791], [6.172, 3.701, 23.794], [7.855, 1.492, 19.595], [4.419, 6.55, 21.781], [4.097, 8.316, 18.697], [2.462, 10.19, 16.381], [2.864, 1.64, 18.155], [5.975, 2.714, 19.476], [4.421, 4.024, 21.98], [4.421, 7.801, 23.368], [6.266, 7.861, 19.903], [4.762, 0.203, 17.928], [7.921, 2.554, 23.368], [6.239, 9.26, 18.428], [6.338, 4.118, 17.991], [4.421, 9.274, 21.981], [9.74, 7.863, 19.941], [3.908, 1.4, 16.314], [4.582, 6.624, 19.658], [9.673, 10.389, 22.268], [0.925, 9.275, 21.981], [2.671, 5.139, 22.268], [7.92, 4.025, 21.979], [6.149, 0.192, 20.142], [6.15, 5.304, 20.023], [9.855, 2.653, 19.779], [8.072, 8.157, 18.158], [2.79, 2.866, 20.214], [9.671, 1.257, 23.741], [0.92, 6.55, 21.783], [0.134, 2.578, 17.106], [4.995, 6.745, 14.37], [1.092, 7.97, 15.534], [7.82, 0.122, 18.155], [5.549, 3.698, 13.938], [7.73, 10.484, 15.154], [10.058, 10.018, 16.56], [4.92, 5.823, 17.706], [0.144, 3.53, 14.559], [8.631, 7.341, 12.722], [6.914, 1.214, 11.095], [2.292, 2.159, 15.539], [2.659, 4.28, 17.403], [0.818, 0.903, 16.455], [2.697, 5.868, 19.975], [5.692, 6.625, 16.151]]}, "structure_after_r2SCAN": {"cell_angstrom": [10.5, 10.5, 29.0], "elements": "O O O O Si O O Si O O O Si O O Si O O Si O O O O O O O O O O Si O Si O Si O O Si O Si O O O O Si O Si O O Si O O Si Si Si O O Si O O O O O Si Si O Si Si O Si Si Si O O O O O O O O O O Hf Hf Hf Hf Hf O Hf O O Hf Hf O O O O O O O O Hf O O O Hf Hf O Hf O O Hf Hf O Hf O O Hf O O O O O O Hf O O Hf Hf Hf O O Hf Hf Hf O Hf O O O O O O O O O O Rb O Rb Rb O O Rb Rb O O Rb Ti O Ti", "tags": "010000101011000010001100101101100111011101101010101010001111111000110110212121212221211122121222221122121221111222212111122112112111222211111221111111111111111", "positions_angstrom": [[1.927, 1.31, 7.596], [5.074, 9.007, 12.788], [3.949, 4.829, 5.825], [0.362, 1.265, 5.476], [1.901, 1.433, 5.964], [4.692, 8.739, 5.341], [5.952, 6.838, 11.841], [2.369, 4.428, 5.955], [0.718, 9.618, 12.062], [0.579, 6.617, 7.399], [0.218, 3.879, 11.742], [4.893, 7.422, 12.94], [9.398, 4.539, 7.176], [5.057, 4.369, 8.026], [8.849, 8.543, 6.021], [2.846, 0.21, 5.449], [0.755, 6.451, 11.901], [0.757, 1.27, 8.713], [10.086, 7.746, 5.3], [2.122, 8.178, 5.82], [8.312, 9.862, 12.391], [9.473, 1.491, 11.222], [7.41, 8.107, 5.388], [7.438, 3.297, 8.402], [5.318, 2.764, 9.995], [5.612, 6.641, 6.635], [5.118, 7.862, 9.491], [2.35, 5.403, 10.523], [5.364, 5.053, 6.595], [0.659, 0.711, 14.318], [4.486, -0.01, 13.075], [6.166, 9.104, 7.459], [8.04, 3.655, 6.924], [2.9, 10.222, 13.274], [10.428, 5.181, 9.492], [8.757, 8.512, 9.204], [9.86, 1.13, 7.908], [0.887, 9.153, 10.513], [4.54, 0.97, 11.765], [0.806, 2.55, 9.672], [2.357, 2.89, 5.402], [8.382, 10.022, 9.657], [6.245, 6.894, 10.237], [6.804, 4.389, 6.114], [1.422, 0.297, 12.996], [1.598, 4.3, 7.411], [1.492, 1.653, 12.065], [5.981, 8.136, 6.152], [2.214, 8.194, 10.45], [1.528, 5.65, 5.201], [5.496, 1.222, 10.5], [9.491, 1.085, 6.321], [6.095, 3.896, 9.145], [8.904, 10.156, 5.869], [3.611, 9.394, 7.647], [0.962, 7.053, 5.882], [5.334, 0.656, 14.25], [10.192, 8.239, 9.924], [7.701, 7.468, 9.857], [1.068, 10.456, 9.596], [6.361, 5.284, 9.945], [8.314, 0.283, 11.146], [2.298, 6.849, 11.33], [8.875, 8.168, 7.595], [4.966, 9.235, 8.538], [0.256, 5.11, 7.914], [3.372, 6.964, 12.488], [0.32, 2.325, 11.206], [3.306, 9.262, 6.048], [0.746, 5.141, 10.872], [5.16, 0.088, 9.39], [8.444, 2.309, 6.101], [3.415, 6.076, 23.431], [3.467, -0.305, 19.875], [3.411, 0.826, 23.434], [1.981, 7.881, 18.101], [6.912, 8.516, 23.489], [8.639, 2.451, 17.724], [5.16, 0.866, 21.479], [7.448, 5.63, 14.966], [10.413, 4.704, 21.959], [5.163, 2.119, 23.063], [1.664, 7.368, 23.061], [10.308, 3.645, 18.064], [8.662, 7.369, 23.061], [1.533, -0.035, 18.087], [1.534, 6.216, 19.243], [10.192, -0.307, 19.845], [8.662, 0.868, 21.478], [1.663, 2.118, 23.062], [1.948, 1.388, 19.498], [3.413, 8.516, 23.493], [6.776, 8.211, 16.166], [1.664, 3.59, 21.673], [1.659, 0.867, 21.477], [3.413, 3.267, 23.491], [10.412, 6.073, 23.431], [8.66, 6.118, 21.476], [5.866, 2.691, 16.515], [3.415, 9.346, 18.005], [6.911, 6.075, 23.431], [10.413, 3.264, 23.484], [1.144, 5.132, 17.578], [3.415, 9.954, 21.964], [10.397, 9.03, 18.175], [6.912, 0.826, 23.434], [6.913, 4.705, 21.96], [8.69, 4.952, 17.797], [10.393, 4.909, 19.813], [8.728, 6.359, 19.315], [5.059, 1.18, 19.43], [8.662, 8.841, 21.673], [6.913, 9.955, 21.964], [10.413, 8.513, 23.484], [6.913, 3.266, 23.488], [8.626, 1.064, 19.338], [5.161, 6.116, 21.474], [4.837, 7.924, 18.3], [3.178, 9.895, 16.094], [3.552, 1.333, 17.913], [6.713, 2.302, 19.32], [5.162, 3.589, 21.674], [5.162, 7.367, 23.061], [6.993, 7.477, 19.59], [5.464, -0.119, 17.665], [8.663, 2.119, 23.062], [6.974, 8.909, 18.124], [7.03, 3.702, 17.903], [5.163, 8.839, 21.674], [10.456, 7.459, 19.593], [4.592, 1.118, 16.116], [5.324, 6.274, 19.339], [10.414, 9.954, 21.962], [1.667, 8.841, 21.675], [3.413, 4.704, 21.961], [8.662, 3.591, 21.672], [6.903, -0.232, 19.832], [6.878, 4.904, 19.732], [10.585, 2.26, 19.498], [8.767, 7.761, 17.834], [3.522, 2.48, 19.985], [10.413, 0.822, 23.434], [1.662, 6.115, 21.477], [0.791, 2.24, 16.849], [4.987, 6.772, 14.395], [1.981, 7.57, 15.227], [8.578, -0.257, 17.846], [6.175, 3.526, 13.552], [8.4, 10.867, 15.15], [10.825, 9.559, 16.205], [5.807, 5.474, 17.403], [1.118, 3.587, 14.476], [8.889, 7.633, 13.61], [7.007, 1.235, 11.003], [2.952, 1.859, 15.346], [3.443, 4.021, 17.132], [1.494, 0.612, 16.174], [3.441, 5.512, 19.612], [6.277, 6.526, 15.828]]}, "run_times": ["melt and quench of 2 cells with the learned potential PET-MAD, 64 runs (159 atoms): 2,963 to 5,869 s each on 4 vCPUs (AMD EPYC, Intel Xeon).", "r²SCAN relaxation, 126 runs (159 atoms): 98 to 1,283 s each on 16 vCPUs (AMD EPYC, Intel Xeon).", "HSE06 single point, 4 runs (159 atoms): 597 to 708 s each on 16 vCPUs (AMD EPYC)."]}